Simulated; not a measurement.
{"property": "core-level binding energies and their shifts (XPS)", "surface": "bare Ge(100), with buckled dimers (p(2×2))", "species": "NF3 (nitrogen trifluoride), after a reaction on the surface. It is split into F2N (bonded to the surface's Ge) and F (bonded to the surface's Ge). Within the adsorbate 1 F–N bond opened.", "structure_from": "r²SCAN+rVV10 in our DFT code relaxed it, after a search with a learned potential. That search was for the whole adsorbate and met this product on the way, so other products may lie lower, and the barrier to it wasn't calculated. In that functional it lies at -3.51 eV from the clean slab and the free adsorbate.", "series": ["Core levels of the products of the adsorption of fluorinating gases on bare Ge(100), with buckled dimers (p(2×2)), changing the gas", "Core levels of the products of the adsorption of NF3 on the bare (100) faces of group IV, changing the crystal", "Core levels of the products of the adsorption of NF3 on Ge(100), changing how the surface is ended"], "slab": "The slab was cut from the bulk crystal, with 7 atomic layers and an H-capped back. The lowest 2 layers and their H are held. Here its cell has 56 Ge, 16 H, N and 3 F in all, on 1.28 nm², which makes 0.78 of the added species per nm². The p(2×2) buckling stands in for the real face's closely related c(4×2).", "definition": "A binding energy is the energy that takes one electron out of that atom's core shell, with the other electrons relaxed and the nuclei held, as in the main line of an X-ray photoelectron spectrum (XPS). It counts from the clean face's vacuum level, with the substrate's own lines held where they are on the clean face, as spectra are aligned in practice. A measured spectrum counts from the sample's Fermi level, and so lies several eV lower, so it's the distances between the lines here, the substrate's included, that compare with one. A shift is this line less the other, so that a positive one is a higher binding energy. Its initial-state part is the change in the depth of the shell's Kohn–Sham level without a hole, and its final-state part is the rest, which is negative where the hole is better screened. Satellites, multiplets and vibrations are left out.", "method": "Plane-wave PAW DFT in VASP 6.6.1, in r²SCAN, HSE06 and PBEsol, all on that one structure, with a cutoff of 450 eV, real-space projectors, Gaussian smearing of 0.05 eV, a shifted 2×2 mesh, and the Coulomb kernel cut off across the vacuum. The PAW files are Ge_d, H, N_GW and F. Each energy is the difference of two self-consistent total energies, with and without the hole (ΔSCF). The hole is spherical and has no spin, and the rest of the core is frozen. The runs have no spin. The electron leaves the slab. Our own classical correction turns the thin slab, with a hole in every cell, into a thick solid with one hole. It treats the hole as a charge in a layered dielectric (after Komsa and Pasquarello, Phys. Rev. Lett. 110, 095505, 2013), whose permittivity is the slab's own answer to a field in r²SCAN. With a hole the bands' fillings are held, with few or no empty bands, so VASP's warnings of too few bands and of their order are expected. The energy is minimised until a step gains under 3 meV, or for at most 16 steps (twice, if those still gain over 30), in PBEsol from the ground state's orbitals, and then in each other functional from the last one's. That aims at the state which grows out of the ground state, though where the hole pulls an empty level down, electrons can drift into it. Ge's 3d shell is in the valence, so a hole in its 3p shell stands in for one in 3d. HSE06 took one point of that mesh, plus r²SCAN's change from there to the whole mesh. Charges are Bader's, from critic2, and count the hole's own. They're only a rough guide to a shift, since a hole makes its atom's basin swell, and the border between two atoms of one element moves easily. So a species' gain of Bader electrons overstates what the hole draws from the slab, most of all where its atom is bonded to the surface. A bond here is a distance within about 0.4 Å of the sum of two covalent radii.", "scale": "The calculation gives only differences, so each functional is made to match one measured line of each element, which no shift depends on: F 1s at 694.31 eV in HF gas (as given by Beach, 1985); N 1s at 405.52 eV in NH3 gas (as given by Jana and Herbert, 2023); Ge 3d5/2 at 36.85 eV in GeH4 gas (our estimate from the unresolved doublet's 36.9 eV in Perry and Jolly, 1973, on a later calibration).", "known_errors": "Our lab check was on bare and ended faces of Si, Ge, diamond and SiC, small organic molecules on Si and Ge, and bare III–V faces. r²SCAN missed 31 measured shifts between two lines of one element in one sample by 0.12 eV on average, or 25% of their mean size (HSE06 by 0.12 eV and PBEsol by 0.14 eV), and by 0.6 at most, and had the right sign in 24 of the 25 of 0.2 eV or more. It missed 6 distances between lines of unlike elements by 0.17 eV on average, or 0.06% (HSE06 by 0.16 eV and PBEsol by 0.24 eV), and by 0.3 at most. In a change of those from one species or surface to another it missed by 0.23 eV, or 25% of the changes' mean size. That met our own marks. On the molecules by which we chose the PAW files, r²SCAN's shifts differed on average from those of all-electron PySCF, whose whole core relaxes, by 0.03 eV for F (3%; 8 molecules; 0.01 eV in the final-state part alone), 0.04 eV for N (1%; 8 molecules; 0.02 eV in the final-state part alone) and 0.04 eV for Ge (1%; 5 molecules; 0.10 eV in the final-state part alone). In tests on a few insulators and semiconductors, a line moved by 0.03 eV on average and 0.16 at most with the holes twice as far apart, at the same coverage (21 holes, in PBEsol); by 0.03 eV on average and 0.10 at most with a thicker slab (9 holes, in PBEsol); by 0.01 eV on average and 0.08 at most with a finer k-mesh (15 holes, in PBEsol); by 0.03 eV on average and 0.13 at most with a cutoff of 600 eV and exact projectors (9 holes, in r²SCAN). No shift of a surface species from a free molecule was checked against measurements, and such a one also has the error of the face's vacuum level. The lines are for this coverage, and include the field of the species in the other cells. In three PBEsol tests outside metals, a quarter of the coverage moved a line by 0.14 to 0.37 eV, or 14 to 27% of the species' change to the vacuum level. A line also depends on its structure: bonds 0.02 Å shorter moved one molecule's Hf 4f by 0.22 eV.", "substrate": {"about": "Its own lines are of a hole on one atom near the clean slab's middle, which is only 4 Å under its outermost atoms, moved by their initial-state shifts to the mean of that element's atoms there.", "binding_energy_eV": {"Ge 3d5/2": {"r²SCAN": 33.8, "HSE06": 33.82, "PBEsol": 33.82}}, "standard_deviation_of_those_atoms'_levels_in_r²SCAN_eV": {"Ge": 0.07}, "electronic_permittivity_in_the_slab's_middle_in_r²SCAN": 16.9, "change_of_the_vacuum_level_from_the_clean_face's_in_r²SCAN_eV": 0.66}, "lines": [{"line": "F 1s", "atom": "F1", "which_is": "F, bonded to Ge of the surface", "atoms_like_it_with_itself": 1, "bond_lengths_ang": {"surface Ge": [1.75]}, "height_over_the_clean_face's_outermost_heavy_atom_ang": 1.2, "binding_energy_eV": {"r²SCAN": 688.9, "HSE06": 688.79, "PBEsol": 688.88}, "shifts": [{"from": "free NF3's F bonded to N", "eV": {"r²SCAN": -5.9, "HSE06": -6.06, "PBEsol": -5.9}, "initial-state_part_in_r²SCAN_eV": -3.18, "final-state_part_in_r²SCAN_eV": -2.72}], "in_r²SCAN": {"bader_charge_without_and_with_the_hole_e": [-0.71, 0.0], "species'_gain_of_bader_electrons_with_the_hole": 0.26, "correction_for_the_hole's_images_already_included_eV": 2.4}}, {"line": "N 1s", "atom": "N2", "which_is": "N in F2N, bonded to 2 F, and to Ge of the surface", "atoms_like_it_with_itself": 1, "bond_lengths_ang": {"F": [1.41, 1.43], "surface Ge": [1.98]}, "height_over_the_clean_face's_outermost_heavy_atom_ang": 1.3, "doubt": "Its energy was slow to settle, probably as electrons drifted into a level that the hole pulls down. So every functional's value may include some or all of that transfer, and a measured line may be split, or lie higher. ", "binding_energy_eV": {"r²SCAN": 406.17, "HSE06": 406.44, "PBEsol": 406.17}, "shifts": [{"from": "free NF3's N bonded to 3 F", "eV": {"r²SCAN": -8.04, "HSE06": -8.07, "PBEsol": -7.96}, "initial-state_part_in_r²SCAN_eV": -4.13, "final-state_part_in_r²SCAN_eV": -3.91}], "in_r²SCAN": {"bader_charge_without_and_with_the_hole_e": [0.15, 0.05], "species'_gain_of_bader_electrons_with_the_hole": 0.56, "correction_for_the_hole's_images_already_included_eV": 2.3}}, {"line": "F 1s", "atom": "F3", "which_is": "F in F2N, bonded to N", "atoms_like_it_with_itself": 2, "bond_lengths_ang": {"N": [1.43]}, "height_over_the_clean_face's_outermost_heavy_atom_ang": 1.1, "rerun": "So r²SCAN and HSE06 were run again from r²SCAN's own ground state, which stops sooner, with less of that transfer, and those are the values here. Where a transfer is real, the first value may be the better one. PBEsol's correction for the images takes the new dipole too. At first r²SCAN gave 690.21 eV.", "doubt": "Its energy was slow to settle, probably as electrons drifted into a level that the hole pulls down. So every functional's value may include some or all of that transfer, and a measured line may be split, or lie higher. ", "binding_energy_eV": {"r²SCAN": 690.33, "HSE06": 690.28, "PBEsol": 690.31}, "shifts": [{"from": "free NF3's F bonded to N", "eV": {"r²SCAN": -4.47, "HSE06": -4.57, "PBEsol": -4.46}, "initial-state_part_in_r²SCAN_eV": -1.64, "final-state_part_in_r²SCAN_eV": -2.83}], "in_r²SCAN": {"bader_charge_without_and_with_the_hole_e": [-0.39, 0.13], "species'_gain_of_bader_electrons_with_the_hole": 0.36, "correction_for_the_hole's_images_already_included_eV": 2.45}}, {"line": "Ge 3d5/2", "atom": "Ge4", "which_is": "surface Ge bonded to 3 Ge, and to N of the species", "atoms_like_it_with_itself": 1, "bond_lengths_ang": {"Ge": [2.45, 2.45, 2.51], "species N": [1.98]}, "height_over_the_clean_face's_outermost_heavy_atom_ang": -0.6, "binding_energy_eV": {"r²SCAN": 34.07, "HSE06": 34.15, "PBEsol": 34.05}, "shifts": [{"from": "the substrate's own line", "eV": {"r²SCAN": 0.27, "HSE06": 0.33, "PBEsol": 0.23}, "initial-state_part_in_r²SCAN_eV": 0.1, "final-state_part_in_r²SCAN_eV": 0.17}], "in_r²SCAN": {"bader_charge_without_and_with_the_hole_e": [0.42, 0.16], "correction_for_the_hole's_images_already_included_eV": 2.15}}, {"line": "Ge 3d5/2", "atom": "Ge5", "which_is": "surface Ge bonded to 3 Ge, and to F of the species", "atoms_like_it_with_itself": 1, "bond_lengths_ang": {"Ge": [2.46, 2.46, 2.51], "species F": [1.75]}, "height_over_the_clean_face's_outermost_heavy_atom_ang": -0.5, "binding_energy_eV": {"r²SCAN": 34.56, "HSE06": 34.64, "PBEsol": 34.51}, "shifts": [{"from": "the substrate's own line", "eV": {"r²SCAN": 0.76, "HSE06": 0.81, "PBEsol": 0.69}, "initial-state_part_in_r²SCAN_eV": 0.46, "final-state_part_in_r²SCAN_eV": 0.3}], "in_r²SCAN": {"bader_charge_without_and_with_the_hole_e": [0.68, 0.46], "correction_for_the_hole's_images_already_included_eV": 2.16}}], "agreement_of_the_functionals": {"shifts_whose_sign_they_agree_on": 5, "shifts_whose_sign_they_disagree_on": 0, "their_mean_span": "0.12 eV, or 3% of the shifts' mean size"}, "clean_face's_top_atoms'_binding_energies_in_r²SCAN_eV": ["Ge bonded to 3 Ge, 0.0 Å deep: 33.29", "Ge bonded to 4 Ge, 1.6 Å deep: 33.65", "Ge bonded to 3 Ge, 0.8 Å deep: 33.86"], "structure": {"about": "In Å, with z along the outward normal. The atoms with lines are numbered, and the rest of the species and the slab's nearest atoms follow.", "cell_ang": [[11.313, 0.0, 0.0], [0.0, 11.313, 0.0], [0.0, 0.0, 22.0]], "atoms": ["F1 0.00 0.00 0.00", "N2 -2.70 2.57 0.16", "F3 -3.56 3.71 -0.01", "Ge4 -2.20 2.21 -1.72", "Ge5 -0.42 0.43 -1.65", "F -1.54 3.16 0.72", "Ge -4.10 1.09 -2.79", "Ge -1.08 4.12 -2.77", "Ge -1.31 -1.53 -2.84", "Ge 1.54 1.32 -2.83", "Ge 0.56 5.10 -1.12", "Ge -5.93 5.95 -1.13", "Ge 0.15 2.71 -4.37", "Ge -2.68 -0.13 -4.38"]}, "run_times": ["the ground state of a slab in VASP, in PBEsol and then r²SCAN, with its answer to a field (76 atoms): 4,638 s on 16 vCPUs (AMD EPYC).", "the ground state of a slab in VASP, in PBEsol and then r²SCAN and then HSE06 (76 atoms): 1,782 s on 16 vCPUs (AMD EPYC).", "a core hole of a slab in VASP, in PBEsol and then r²SCAN, 5 runs (76 atoms): 574 to 1,090 s each on 16 vCPUs (AMD EPYC).", "a core hole of a slab in VASP, in PBEsol and then r²SCAN and then HSE06, 5 runs (76 atoms): 1,362 to 2,261 s each on 16 vCPUs (AMD EPYC).", "a core hole of a slab in VASP, in r²SCAN (76 atoms): 739 s on 16 vCPUs (AMD EPYC).", "a core hole of a slab in VASP, in r²SCAN and then HSE06 (76 atoms): 1,074 s on 16 vCPUs (Intel Xeon)."]}